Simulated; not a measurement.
{"formula": "Rb2Tl2Br5", "space_group": "Ima2", "property": "Bader charges", "method": {"name": "r²SCAN+rVV10, with Bader's analysis of the density", "program": "our DFT code", "known_error": "In our tests on over 100 crystals, our DFT code's and VASP's mean charges of an element differed by 0.01 e in the median, and by about 0.3 e at most, in perchlorates, where our DFT code's match a calculation with all the electrons."}, "notes": ["Sites are numbered by element in the order of the structure's list, and are given only where an element's atoms differ by 0.05 e or more.", "A Bader charge is not an oxidation state: in a salt it's usually smaller, and in an alloy it also counts how the atoms share the space.", "Our own script averages the atoms' charges, and gives any maximum of the density on a bond between two like atoms of a non-metal or metalloid to those atoms.", "Electrons between the atoms, as in an electride, count as an atom's unless the density has a maximum there.", "The values leave out spin–orbit coupling."], "values": {"mean_charges_e": {"Rb": 0.87, "Tl": 0.77, "Br": -0.66}, "charges_of_unlike_sites_e": {"Tl1": 0.86, "Tl2": 0.68, "Br1": -0.74, "Br2": -0.59, "Br3": -0.69}, "mean_basin_volumes_Å3": {"Rb": 30.9, "Tl": 29.8, "Br": 42.7}}, "structure": {"cell": {"a": 23.281, "b": 8.429, "c": 7.46}, "sites": [["Rb", "8c", 0.1064, 0.0291, 0], ["Tl", "4a", 0, 0, 0.498], ["Tl", "4b", 0.25, 0.5649, 0.0407], ["Br", "4b", 0.25, 0.5694, 0.4724], ["Br", "8c", 0.017, 0.7493, 0.2487], ["Br", "8c", 0.1242, 0.0675, 0.4956]], "relaxed_in": "r²SCAN+rVV10", "starting_structure": "a calculated one from the Alexandria database"}, "ground_state": {"method": "r²SCAN+rVV10", "program": "our DFT code", "energy_above_hull_meV_per_atom": 88, "magnetic_order": "none"}, "notes_on_the_results": {"notes": ["The basins leave out 8% of the cell, where the density is under 0.001 electrons per bohr³."]}, "run_times": {"this_property": ["Our DFT code, r²SCAN+rVV10 single point with Bader charges (18 atoms, 144 k-points): 42 s on 16 vCPUs (Intel Xeon)."]}}